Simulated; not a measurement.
{"formula": "MoCo2Zn2", "space_group": "Cmmm", "property": "plasma frequency and Fermi velocity", "method": {"name": "r²SCAN", "program": "The DFT code and BoltzTraP2 26.3.1", "known_error": "In our tests on 28 metals, its plasma frequencies missed the measured ones by 13% in the median and were mostly too high, most of all in the magnets Fe and FeSn, at 1.7 and 2.6 times the measured."}, "notes": ["BoltzTraP2 interpolated the bands from 462 irreducible k-points. The sums over the Fermi surface are at 300 K, without spin–orbit coupling. The plasma frequency is Drude's, unscreened. All electrons are taken to have one mean free path λ, which isn't calculated. Correlations that make electrons heavier are left out.", "These are the figures of the magnetic order that is given, and can change much with that order.", "The remaining notes are on the crystal's structure and ground state.", "r²SCAN puts the magnetic metals Cr, Fe and Co too low in energy beside many of their compounds, so one that has been made can seem unstable, most of all where that element is among its competing phases.", "r²SCAN can give a metal moments that are too large, or that the real one lacks, and can choose the wrong order."], "structure": {"cell": {"a": 2.71, "b": 17.982, "c": 2.74}, "sites": [["Mo", "2a", 0, 0, 0], ["Co", "4j", 0, 0.4041, 0.5], ["Zn", "4i", 0, 0.1862, 0]], "relaxed_in": "r²SCAN", "starting_structure": "a calculated one from the Alexandria database"}, "values": {"plasma_frequency_eV": 4.61, "rms_fermi_velocity_1e5_m_per_s": 4.73, "resistivity_times_mean_free_path_1e-16_ohm_m2": 11.7, "lowest_plasma_frequency_eV": 2.49, "highest_plasma_frequency_eV": 5.38, "resistivity_times_mean_free_path_along_best_axis_1e-16_ohm_m2": 8.55, "resistivity_times_mean_free_path_along_worst_axis_1e-16_ohm_m2": 40.3}, "ground_state": {"method": "r²SCAN", "program": "dft", "energy_above_hull_meV_per_atom": 127, "magnetic_order": "antiferromagnetic"}, "notes_on_the_results": {"notes": ["The plasma frequency is 5.38 eV along a, 5.36 along c and 2.49 along b, with a root mean square of 4.61. On their own k-mesh, these sums have 0.49 states per eV and atom at the Fermi level.", "The resistivity times λ is 8.55 × 10⁻¹⁶ Ω m² along a, 8.76 along c and 40.3 along b, with a harmonic mean of 11.7."]}, "run_times": {"this_property": ["r²SCAN single point with band energies, 3 runs (10 atoms, 672 k-points, spin-polarised): from 35 s (bands at 164 k-points) to 48 s (bands at 320 k-points) on 16 vCPUs (AMD EPYC), summing to 2.2 min.", "BoltzTraP2, band interpolation and Boltzmann transport, 2 runs (10 atoms, 14 bands): 6 s (164 irreducible k-points) and 7 s (462 irreducible k-points) on 4 vCPUs (Intel Xeon).", "Together these used 36 vCPU-minutes."]}}